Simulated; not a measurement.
{"formula": "LaZn2Ge2", "space_group": "P4/nmm", "property": "electric field gradients and quadrupole couplings", "method": {"name": "r²SCAN", "program": "dft", "known_error": "In our tests on 74 crystals, 83 quadrupole couplings of various elements lay typically 10% from the measured ones, and within 25% four times in five, though small ones can be far off."}, "notes": ["The gradients are for atoms at rest. Vzz is the tensor's principal value of largest size. A coupling is the size of eQVzz/h, for the isotope's tabulated quadrupole moment Q (Stone, IAEA, INDC(NDS)-0833, 2021). A site's number counts its element's sites in the structure's order."], "caution": "The crystal's structure or ground state is in some doubt; see the notes after the results.", "values": {"sites": {"La": {"Vzz_1e21_V_per_m2": 2.33, "asymmetry": 0.0, "Vzz_axis": "along c (towards a neighbouring Zn)", "isotope": "139La", "quadrupole_coupling_size_MHz": 11.6, "highest_NQR_line_MHz": 2.49}, "Zn1": {"Vzz_1e21_V_per_m2": -2.0, "asymmetry": 0.0, "isotope": "67Zn", "quadrupole_coupling_size_MHz": 5.9, "highest_NQR_line_MHz": 1.77}, "Zn2": {"Vzz_1e21_V_per_m2": -1.36, "asymmetry": 0.0, "isotope": "67Zn", "quadrupole_coupling_size_MHz": 4.0, "highest_NQR_line_MHz": 1.2}, "Ge1": {"Vzz_1e21_V_per_m2": -11.5, "asymmetry": 0.0, "isotope": "73Ge", "quadrupole_coupling_size_MHz": 54.5, "highest_NQR_line_MHz": 9.08}, "Ge2": {"Vzz_1e21_V_per_m2": -0.02}}}, "structure": {"origin_choice": 2, "cell": {"a": 4.467, "c": 9.967}, "sites": [["La", "2c", 0.25, 0.25, 0.2551], ["Zn", "2a", 0.75, 0.25, 0], ["Zn", "2c", 0.25, 0.25, 0.6233], ["Ge", "2b", 0.75, 0.25, 0.5], ["Ge", "2c", 0.25, 0.25, 0.8681]], "relaxed_in": "r²SCAN", "starting_structure": "a calculated one from the Alexandria database"}, "ground_state": {"method": "r²SCAN", "program": "dft", "energy_above_hull_meV_per_atom": 28, "magnetic_order": "none"}, "notes_on_the_results": {"notes": ["At Zn1, Zn2, Ge1 and Ge2, a coarser mesh of k-points may change the gradient by up to a quarter, or by 0.04 × 10²¹ V/m² where it is small.", "At Ge2 the asymmetry comes out as 0.00, and 73Ge's coupling and highest NQR line as 0.086 and 0.014 MHz. Only Vzz is given as a value, and it shows only that the gradient is near zero, since in a metal so small a one may be mostly the k-mesh's noise.", "The remaining notes are on the crystal's structure and ground state.", "Another structure of this formula, one from Alexandria in space group I4/mmm, lies 6 meV per atom below the crystal."]}, "run_times": {"this_property": ["r²SCAN single point with electric field gradients, 2 runs (10 atoms): 13 s (968 k-points) and 27 s (1,944 k-points) on 16 vCPUs (AMD EPYC)."]}}